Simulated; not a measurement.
{"title": "Cl₂ breaking the last Si–O back bond of (*O)SiF₃, on amorphous SiO₂ with 4.1 F per nm² (after 2 HF), at site 1", "sort": "cleavage of the last back bond", "process": "chemical etching, by neutral molecules or atoms in a vacuum, with no ions, light or solvent", "equation": "(*O)SiF₃ + Cl₂(g) → *OCl + SiClF₃(g)", "notation": "A star marks an atom that is bound to the rest of the solid, a dot a dangling bond, and (g) one molecule or atom in the gas.", "surface": "amorphous SiO₂ with 4.1 F per nm². The surface had already been through (*O)₃SiF + HF(g) → (*O)₂SiF₂ + *OH. Then came (*O)₂SiF₂ + HF(g) → (*O)SiF₃ + *OH. Each earlier step gave the lowest such product that a search found, whatever its barrier. The values are those of this slab's site 1 alone, and a glass's other sites can differ widely, even with the same formula.", "molecules": ["Cl₂, chlorine"], "series": [{"series": "A molecule breaks one of a surface atom's bonds (the proton's relay: none; the surface: amorphous SiO₂ with 4.1 F per nm²; the site: 1; the bond: to *O (a back bond); the atom's end groups: F₃; the atom's bonds to the solid: 1; the earlier steps: 2 × HF)", "what_changes": "the etchant", "here": "Cl₂"}, {"series": "A molecule breaks one of a surface atom's bonds (the etchant: Cl₂; the proton's relay: none; the atom's end groups: F₃; the atom's bonds to the solid: 1; the earlier steps: 2 × HF; the kind of bond: one to the solid)", "what_changes": "the surface and its site", "here": "amorphous SiO₂ with 4.1 F per nm²; site 1; (*O)SiF₃; bond to *O (a back bond)"}, {"series": "A molecule breaks one of a surface atom's bonds (the etchant: Cl₂; the proton's relay: none; the surface: amorphous SiO₂ with 4.1 F per nm²; the site: 1; the atom's end groups at first: F; the kind of bond: one to the solid; the earlier steps' gas: HF)", "what_changes": "the number of earlier steps on that atom", "here": "2, (*O)SiF₃, bond to *O (a back bond)"}], "method": {"slab": "The slab was cut from a glass that the learned potential PET-MAD-S 1.6 quenched from the melt, and that r²SCAN+rVV10 relaxed to zero stress. Its lower part is held, and the cut bonds there are capped with H or OH. That potential chose which silanols to condense, and annealed the top, and r²SCAN+rVV10 then chose among several forms. F took the place of every silanol's OH, and one Si bears two. For this record DFT relaxed all but the 34 held atoms of the slab's 99 (Si₂₉H₈O₅₄F₈), in a periodic cell of 12.05 by 12.04 Å at 91° (1.45 nm²) that is 25 Å high.", "dft": "Plane-wave PAW DFT, with a cutoff of 570 eV (around which the plane waves fade out), the Γ point alone, Gaussian smearing of 0.01 eV and a dipole correction. Each gas is one molecule in a box, at the same cutoff. Structures were converged on r²SCAN+rVV10's own forces, to 0.03 eV/Å unless a doubt says otherwise, by our optimiser, in which a learned potential only chooses the next point. Each energy is then a single point with a search for lower electronic states, magnetic ones included. The values in HSE06-D3(BJ), rev-vdW-DF2, RPBE and ωB97M-V are such single points on r²SCAN+rVV10's structures, and not those methods' own minima or saddles. RPBE has no dispersion term, so can put a state that dispersion binds, as it does a large adsorbed molecule, far too high.", "search": "Paths were searched with the potential PET-MAD (PET-MAD-S 1.6, learned from r²SCAN without spin), with D3(BJ) added. From 1 choice of reacting atoms it relaxed 95 poses with the bonds half made, tried to climb from 1 of them to saddles, and drove the bonds from 10 other starts, and found 9 paths, repeats included. 5 of the lowest paths were then tried in DFT. The record gives one that runs downhill from the gas if there is one, and otherwise the lowest, preferring those without side reactions. Each saddle has a negative curvature in DFT, and was followed down on both sides. A lower path, or another reaction altogether, may exist. Any barrier between the gas and the path's start wasn't searched for in DFT. Beside those counts, a second search from 21 new starts, with another learned potential, offered DFT two further paths. The path that is given came from it. Paths that begin after some other reaction were refused. The lowest product was also sought by a second search, from new starts. DFT also relaxed an adsorbed form that was built from a like step's. That gave the adsorbed complex.", "clusters": "A value “on a cluster” is the slab's in ωB97M-V, plus the named method's less ωB97M-V's on H3Cl2F3OSi2, which is cut from each structure around the reacting atoms, with H on its 3 cut bonds. A gas is its own cluster. Those runs are the DFT code's, all-electron and scalar-relativistic, with the functionals in x2c-TZVPPall with added diffuse functions, and with no counterpoise correction. CCSD(T) is on restricted Hartree–Fock orbitals, with a frozen core and frozen natural orbitals, in x2c-TZVPPall, and MP2 adds the step to x2c-QZVPPall with diffuse functions, without extrapolating. Whatever the cluster leaves out, such as most of a molecule's binding by dispersion, stays the hybrid's. As a test of the cut, the change from r²SCAN+rVV10 to ωB97M-V in the barrier differs by 0.08 eV between cluster and slab, or 3% of that value. The lowest product has a cluster of its own, around its reacting atoms and any other changed bonds, which is cut from the surface before the step too. No test of that cut is given.", "zero_point_terms": "They are harmonic, from the vibrations of 8 atoms at and around the reacting bonds, with all the others held.", "warnings": "The optimiser's points go through the program's interface for dynamics, which can warn of a trajectory's energy whenever the search jumps to an unrelated structure. A real change of electronic state at a given structure shows against its single point, and is then listed as a doubt."}, "known_errors": ["Where 17 saddles from the same search were set against experiments, mostly for small molecules on silicon and metals, r²SCAN+rVV10's energy from the gas was off by 0.38 eV on average (70% of their mean size), and too low in 16. Against seven measured activation energies of eliminations from silanes, halodisilanes and germanes in the gas, r²SCAN+rVV10 with zero-point terms was off by 0.18 eV on average (8%), and missed our mark on the changes between like reactions (0.28 eV off, or about 100% of their mean size). On those molecules ωB97M-V (7%) and CCSD(T) (5%) met our marks. The highest step of one atom's removal didn't predict the measured activation energies of eight whole etches of Si and SiO₂, and missed our mark. Three of those, all by halogens or their atoms, had a stage for which no path to a stable product was found, and the other five were off by 0.8 eV on average (about 80%).", "In a random 44 steps with a whole barrier, a harder search from another seed moved that by a mean 0.04 eV (3%), and lowered no highest saddle by over 0.05 eV, but in two it found only a barrier 0.3 or 0.5 eV (5 or 48%) higher. Of eight with a partial or stray path, it lowered one by 1.05 eV (75% of those barriers' mean). Of 11 with no barrier, it gave a saddle in one. ", "Energies are electronic ones, extrapolated to no smearing, with no zero-point, thermal or entropy terms and no spin–orbit coupling. They hold for this slab and coverage, and the slab's size wasn't varied for this case.", "A surface that earlier steps prepared may not be in its lowest form. "], "doubts": ["In this step both of the molecule's halves form new bonds. A step in which one atom is taken and the rest escapes as a radical wasn't searched, and may be easier."], "reacting_bonds": {"mechanism_searched": "The reacting Si atom gains Cl, and the O atom from which it parts gains Cl.", "site_and_mechanism": "directly", "bonds_to_form": ["Si74–Cl100", "O63–Cl101"], "bonds_to_break": ["Cl100–Cl101", "Si74–O63"]}, "outcome": "One saddle was found on the path.", "values": [{"quantity": "barrier", "definition": "The energy of the saddle less that of the adsorbed complex. The path itself starts 0.15 eV above the latter, and no barrier between those two was calculated.", "eV": {"r²SCAN+rVV10": 3.08, "CCSD(T) on a cluster": 3.66, "HSE06-D3(BJ)": 3.4, "rev-vdW-DF2": 2.88, "RPBE": 2.95, "ωB97M-V": 3.68}, "agreement": "The slab's 4 methods with dispersion span 0.80 eV, or 26% of r²SCAN+rVV10's value.", "zero_point_term_to_add_eV": {"r²SCAN+rVV10": -0.01}}, {"quantity": "saddle's energy from the gas", "definition": "The energy of the saddle less that of the reactants apart. It's negative where the saddle lies below the gas's level.", "eV": {"r²SCAN+rVV10": 2.74, "CCSD(T) on a cluster": 3.35, "HSE06-D3(BJ)": 3.08, "rev-vdW-DF2": 2.62, "RPBE": 3.18, "ωB97M-V": 3.36}, "agreement": "The slab's 4 methods with dispersion agree on the sign, and span 0.74 eV, or 27% of r²SCAN+rVV10's value. RPBE, without dispersion, has the same sign as r²SCAN+rVV10.", "zero_point_term_to_add_eV": {"r²SCAN+rVV10": 0.01}}, {"quantity": "reverse barrier", "definition": "The energy of the saddle less that of the path's end.", "eV": {"r²SCAN+rVV10": 1.28, "CCSD(T) on a cluster": 1.77, "HSE06-D3(BJ)": 1.57, "rev-vdW-DF2": 1.18, "RPBE": 1.55, "ωB97M-V": 1.85}, "agreement": "The slab's 4 methods with dispersion span 0.67 eV, or 52% of r²SCAN+rVV10's value.", "zero_point_term_to_add_eV": {"r²SCAN+rVV10": 0.0}}, {"quantity": "largest rise", "definition": "Each method's own largest rise from one state to a later one, between the reactants and the products, among the states that it calculated. In r²SCAN+rVV10 it's from the adsorbed complex to the saddle.", "eV": {"r²SCAN+rVV10": 3.08, "CCSD(T) on a cluster": 3.66, "HSE06-D3(BJ)": 3.4, "rev-vdW-DF2": 2.88, "RPBE": 3.18, "ωB97M-V": 3.68}, "agreement": "The slab's 4 methods with dispersion span 0.80 eV, or 26% of r²SCAN+rVV10's value.", "zero_point_term_to_add_eV": {"r²SCAN+rVV10": -0.01}}, {"quantity": "adsorption energy", "definition": "The energy of the adsorbed complex less that of the reactants apart. It's negative where the gas binds, before it reacts. Only places near the reacting sites were searched.", "eV": {"r²SCAN+rVV10": -0.34, "CCSD(T) on a cluster": -0.3, "HSE06-D3(BJ)": -0.32, "rev-vdW-DF2": -0.26, "RPBE": 0.23, "ωB97M-V": -0.32}, "agreement": "The slab's 4 methods with dispersion agree on the sign, and span 0.08 eV, or 24% of r²SCAN+rVV10's value. RPBE, without dispersion, has the opposite sign to r²SCAN+rVV10.", "zero_point_term_to_add_eV": {"r²SCAN+rVV10": 0.02}}, {"quantity": "reaction energy", "definition": "The energy of the products apart less that of the reactants apart. It's negative where the step releases energy. The surface after was relaxed from this path's end, and may not be in its lowest form.", "eV": {"r²SCAN+rVV10": 1.79, "CCSD(T) on a cluster": 1.87, "HSE06-D3(BJ)": 1.81, "rev-vdW-DF2": 1.64, "RPBE": 1.26, "ωB97M-V": 1.81}, "agreement": "The slab's 4 methods with dispersion agree on the sign, and span 0.17 eV, or 9% of r²SCAN+rVV10's value. RPBE, without dispersion, has the same sign as r²SCAN+rVV10.", "zero_point_term_to_add_eV": {"r²SCAN+rVV10": -0.02}}, {"quantity": "reaction energy to the lowest product found", "definition": "The same equation's energy, to the lowest product of a separate search over sites and conformers, which a learned potential proposed and DFT relaxed. No path to that product was calculated. This case's series take this value. Its route or site: directly. In it O63 is bonded to Si48 and Cl101; Cl101 is bonded to O63.", "eV": {"r²SCAN+rVV10": 1.42, "CCSD(T) on a cluster": 1.5, "HSE06-D3(BJ)": 1.44, "rev-vdW-DF2": 1.27, "RPBE": 0.94, "ωB97M-V": 1.45}, "agreement": "The slab's 4 methods with dispersion agree on the sign, and span 0.18 eV, or 13% of r²SCAN+rVV10's value. RPBE, without dispersion, has the same sign as r²SCAN+rVV10."}, {"quantity": "reaction energy before anything leaves", "definition": "The energy of the path's end less that of the reactants apart.", "eV": {"r²SCAN+rVV10": 1.47, "CCSD(T) on a cluster": 1.59, "HSE06-D3(BJ)": 1.51, "rev-vdW-DF2": 1.44, "RPBE": 1.63, "ωB97M-V": 1.51}, "agreement": "The slab's 4 methods with dispersion agree on the sign, and span 0.07 eV, or 5% of r²SCAN+rVV10's value. RPBE, without dispersion, has the same sign as r²SCAN+rVV10.", "zero_point_term_to_add_eV": {"r²SCAN+rVV10": 0.0}}, {"quantity": "desorption energy of what leaves", "definition": "The energy of the products apart less that of the path's end. It includes the surface's relaxation afterwards, and no barrier to it was searched for. In r²SCAN+rVV10 its surface after the step lies 0.37 eV above the lowest product found, so a better way to the gas may need up to that much less.", "eV": {"r²SCAN+rVV10": 0.32, "CCSD(T) on a cluster": 0.29, "HSE06-D3(BJ)": 0.31, "rev-vdW-DF2": 0.2, "RPBE": -0.37, "ωB97M-V": 0.3}, "agreement": "The slab's 4 methods with dispersion agree on the sign, and span 0.12 eV, or 38% of r²SCAN+rVV10's value. RPBE, without dispersion, has the opposite sign to r²SCAN+rVV10.", "zero_point_term_to_add_eV": {"r²SCAN+rVV10": -0.02}}], "rate_constants": {"about": "log₁₀ of rates in s⁻¹ over one saddle at one site, by harmonic transition-state theory. Each takes its method's energies, and r²SCAN+rVV10's quantum vibrations of the atoms that the zero-point terms cover, with those under 50 cm⁻¹ raised to that. The spread is that of the methods with dispersion. It isn't the whole error, since tunnelling, other paths, anharmonic motion and the other atoms' entropy are left out. None is given where a barrier is too low for the theory, or from a molecule that the method binds by under 3kT. They haven't been checked against measurements, and aren't rates of growth or etching.", "tables": [{"of": "From the gas over the saddle. It's for a free site and an ideal gas at 1 Torr, and holds while adsorbed molecules mostly desorb again. None is given where they would mostly fill the site.", "rates": [{"celsius": 25, "log10_per_second": {"r²SCAN+rVV10": -45.3, "CCSD(T) on a cluster": -55.6, "HSE06-D3(BJ)": -51.0, "rev-vdW-DF2": -43.2, "RPBE": -52.7, "ωB97M-V": -55.7}, "spread_in_decades": 12.5}, {"celsius": 250, "log10_per_second": {"r²SCAN+rVV10": -25.1, "CCSD(T) on a cluster": -31.0, "HSE06-D3(BJ)": -28.3, "rev-vdW-DF2": -23.9, "RPBE": -29.3, "ωB97M-V": -31.1}, "spread_in_decades": 7.2}, {"celsius": 600, "log10_per_second": {"r²SCAN+rVV10": -14.2, "CCSD(T) on a cluster": -17.8, "HSE06-D3(BJ)": -16.2, "rev-vdW-DF2": -13.5, "RPBE": -16.8, "ωB97M-V": -17.8}, "spread_in_decades": 4.3}]}, {"of": "From the adsorbed complex over the saddle. The molecule can desorb instead, so this doesn't rank gases by how readily they react.", "rates": [{"celsius": 25, "log10_per_second": {"r²SCAN+rVV10": -40.5, "CCSD(T) on a cluster": -50.2, "HSE06-D3(BJ)": -45.8, "rev-vdW-DF2": -37.0, "RPBE": null, "ωB97M-V": -50.6}, "spread_in_decades": 13.6}, {"celsius": 250, "log10_per_second": {"r²SCAN+rVV10": -18.2, "CCSD(T) on a cluster": -23.7, "HSE06-D3(BJ)": -21.3, "rev-vdW-DF2": -16.3, "RPBE": null, "ωB97M-V": -24.0}, "spread_in_decades": 7.7}, {"celsius": 600, "log10_per_second": {"r²SCAN+rVV10": -6.4, "CCSD(T) on a cluster": -9.7, "HSE06-D3(BJ)": -8.2, "rev-vdW-DF2": -5.2, "RPBE": null, "ωB97M-V": -9.8}, "spread_in_decades": 4.6}]}, {"of": "Backwards from the path's end over the saddle. The molecule can desorb instead, so this doesn't rank gases by how readily they react.", "rates": [{"celsius": 25, "log10_per_second": {"r²SCAN+rVV10": -10.0, "CCSD(T) on a cluster": -18.4, "HSE06-D3(BJ)": -15.0, "rev-vdW-DF2": -8.5, "RPBE": null, "ωB97M-V": -19.8}, "spread_in_decades": 11.3}, {"celsius": 250, "log10_per_second": {"r²SCAN+rVV10": -0.8, "CCSD(T) on a cluster": -5.5, "HSE06-D3(BJ)": -3.6, "rev-vdW-DF2": 0.1, "RPBE": null, "ωB97M-V": -6.3}, "spread_in_decades": 6.4}, {"celsius": 600, "log10_per_second": {"r²SCAN+rVV10": 4.1, "CCSD(T) on a cluster": 1.3, "HSE06-D3(BJ)": 2.4, "rev-vdW-DF2": null, "RPBE": null, "ωB97M-V": 0.8}}]}]}, "states": {"about": "All of these are r²SCAN+rVV10's, unless a key names another method. An atom's number is its place in the cell, and a bonded neighbour is any atom within about 1.3 times the sum of the covalent radii, which at a saddle can be a mere contact. Energies count from the surface before the step, with any arriving gas far away. An imaginary wavenumber is from DFT's curvature along a direction that the optimiser's model gave, so its size is a lower limit. A slab's gap and edges are those of the whole thin slab at its k-points, surface states and underside included, so they aren't the material's own. Where a molecule has no bound empty level, its LUMO is a state of its box. The dipole is the whole cell's, and is positive where its positive end is on top.", "in_order": [{"state": "the surface before the step", "is": "a minimum", "lengths_Å": {"Si74–O63": 1.6}, "bonded_neighbours_Å": {"O63": "Si74 1.60, Si48 1.61", "Si74": "F98 1.56, F96 1.57, F94 1.57, O63 1.60"}, "bader_charges_e": {"O63": -1.67, "Si74": 3.39}, "gap_eV": {"r²SCAN+rVV10": 6.56, "HSE06-D3(BJ)": 7.72}, "band_edges_from_the_vacuum_eV": {"r²SCAN+rVV10": {"highest_filled": -8.69, "lowest_empty": -2.13}, "HSE06-D3(BJ)": {"highest_filled": -9.66, "lowest_empty": -1.94}}, "dipole_e_Å": -0.73, "angles_deg": {"Si74–O63–Si48": 143}}, {"state": "the arriving gas", "is": "a molecule of Cl₂", "lengths_Å": {"Cl100–Cl101": 1.99}, "bonded_neighbours_Å": {"Cl100": "Cl101 1.99", "Cl101": "Cl100 1.99"}, "bader_charges_e": {"Cl100": 0.0, "Cl101": 0.0}, "homo_lumo_gap_eV": {"r²SCAN+rVV10": 3.47, "HSE06-D3(BJ)": 4.75}}, {"state": "the adsorbed complex", "is": "a minimum off the path, the lowest that was found with the gas whole, which may lie at another site", "energy_eV": -0.34, "lengths_Å": {"Cl100–Cl101": 1.99, "Cl101–F91": 2.72, "Cl100–Si74": 3.5}, "bonded_neighbours_Å": {"Si74": "F98 1.56, F94 1.57, F96 1.57, O63 1.60", "F91": "Si71 1.58", "Cl100": "Cl101 1.99", "Cl101": "Cl100 1.99"}, "bader_charges_e": {"Si74": 3.39, "F91": -0.86, "Cl100": -0.01, "Cl101": 0.03, "sum over the atoms from the gas": 0.02}, "gap_eV": {"r²SCAN+rVV10": 3.58, "HSE06-D3(BJ)": 4.9}, "dipole_e_Å": -0.74}, {"state": "the path's start", "is": "a minimum", "energy_eV": -0.19, "lengths_Å": {"Si74–Cl100": 5.14, "O63–Cl101": 4.13, "Cl100–Cl101": 1.99, "Si74–O63": 1.6}}, {"state": "the saddle", "is": "a saddle", "energy_eV": 2.74, "lengths_Å": {"Si74–Cl100": 2.88, "O63–Cl101": 1.9, "Cl100–Cl101": 2.25, "Si74–O63": 2.85}, "angles_deg": {"Cl101–Cl100–Si74": 46, "O63–Si74–Cl100": 93, "Cl100–Cl101–O63": 171, "Si74–O63–Cl101": 47}, "imaginary_wavenumber_per_cm": 79, "bonded_neighbours_Å": {"O63": "Si48 1.61, Cl101 1.90", "Si74": "F98 1.55, F96 1.55, F94 1.56, Cl101 2.10", "Cl100": "Cl101 2.25", "Cl101": "O63 1.90, Si74 2.10, Cl100 2.25"}, "bader_charges_e": {"O63": -1.24, "Si74": 3.32, "Cl100": -0.3, "Cl101": -0.07}, "gap_eV": {"r²SCAN+rVV10": 3.6, "HSE06-D3(BJ)": 4.74}, "dipole_e_Å": -0.61}, {"state": "the path's end", "is": "a minimum", "energy_eV": 1.47, "lengths_Å": {"Si74–Cl100": 2.0, "O63–Cl101": 1.68, "Cl100–Cl101": 3.58, "Si74–O63": 4.53}, "bonded_neighbours_Å": {"O63": "Si48 1.64, Cl101 1.68", "Si74": "F94 1.56, F96 1.56, F98 1.56, Cl100 2.00", "Cl100": "Si74 2.00", "Cl101": "O63 1.68"}, "bader_charges_e": {"O63": -1.09, "Si74": 3.32, "Cl100": -0.76, "Cl101": 0.26}, "gap_eV": {"r²SCAN+rVV10": 4.07, "HSE06-D3(BJ)": 5.55}, "dipole_e_Å": -0.54}, {"state": "the surface after the step", "is": "a minimum", "lengths_Å": {"O63–Cl101": 1.68}, "bonded_neighbours_Å": {"O63": "Si48 1.64, Cl101 1.68", "Cl101": "O63 1.68"}, "bader_charges_e": {"O63": -1.09, "Cl101": 0.26}, "gap_eV": {"r²SCAN+rVV10": 4.05, "HSE06-D3(BJ)": 5.52}, "band_edges_from_the_vacuum_eV": {"r²SCAN+rVV10": {"highest_filled": -7.39, "lowest_empty": -3.35}, "HSE06-D3(BJ)": {"highest_filled": -8.21, "lowest_empty": -2.7}}, "dipole_e_Å": -0.57}, {"state": "the leaving gas", "is": "a molecule of SiClF₃", "lengths_Å": {"Si74–Cl100": 2.0}, "bonded_neighbours_Å": {"Si74": "F98 1.56, F94 1.56, F96 1.56, Cl100 2.00", "Cl100": "Si74 2.00"}, "bader_charges_e": {"Si74": 3.32, "Cl100": -0.77}, "homo_lumo_gap_eV": {"r²SCAN+rVV10": 8.66, "HSE06-D3(BJ)": 9.19}}]}, "structures": {"about": "Positions in Å of the reacting groups and the atoms that hold them, with the vacuum along +z. The minima and saddles are r²SCAN+rVV10's. The slab is periodic in its plane, so two bonded atoms may be printed a cell apart.", "the path's start": "Si48 7.52 2.56 11.96; O63 6.79 3.26 13.22; Si74 5.36 3.28 13.95; F94 4.52 2.03 13.51; F96 4.58 4.56 13.49; F98 5.49 3.34 15.50; Cl100 7.59 1.66 18.29; Cl101 8.44 2.90 16.99", "the saddle": "Si48 7.47 2.60 11.98; O63 6.58 3.45 13.03; Si74 4.61 2.36 14.77; F94 4.67 1.64 13.39; F96 3.59 3.54 14.73; F98 4.18 1.32 15.84; Cl100 6.01 3.27 17.13; Cl101 6.48 3.31 14.92", "the path's end": "Si48 7.48 2.55 11.93; O63 6.40 3.34 12.89; Si74 3.25 1.99 15.85; F94 4.01 1.91 14.48; F96 2.02 2.93 15.67; F98 2.74 0.56 16.22; Cl100 4.45 2.68 17.30; Cl101 6.62 3.42 14.55"}, "notes_on_the_results": {"doubts": ["This is one patch of 1.5 nm² of one glass, whose sites differ from each other and from other patches'. It has strained small rings, and hollows about 5 Å deep. Its highest filled level lies at its back."]}, "run_times": ["search for the lowest product with the learned potential PET-MAD and D3(BJ), 3 runs (97 to 101 atoms): 362 to 592 s each on 16 vCPUs (AMD EPYC).", "r²SCAN+rVV10 relaxation, with the learned potential PET-MAD choosing the steps, 20 runs (95 to 101 atoms): 36 to 156 s each on 16 vCPUs (AMD EPYC, AMD EPYC 9755, Intel Xeon).", "r²SCAN+rVV10 single point, with a search for lower electronic states, 23 runs (95 to 101 atoms): 47 to 244 s each on 16 vCPUs (AMD EPYC, AMD EPYC 9755, Intel Xeon, Intel Xeon 6975P-C).", "r²SCAN+rVV10 relaxation of a molecule in the DFT code, with the learned potential PET-MAD choosing the steps, 4 runs (2 to 5 atoms): 11 to 26 s each on 8 vCPUs (AMD EPYC).", "r²SCAN+rVV10 single point of a molecule in the DFT code, with a search for lower electronic states, 4 runs (2 to 5 atoms): 17 to 71 s each on 8 vCPUs (AMD EPYC, AMD EPYC 9755).", "relaxations with the learned potential PET-MAD and D3(BJ) (99 atoms): 602 s on 8 vCPUs (AMD EPYC).", "search for the step's paths with the learned potential PET-MAD and D3(BJ) (101 atoms): 1,938 s on 16 vCPUs (Intel Xeon).", "starts for a second search with the learned potential PET-MAD and D3(BJ) (101 atoms): 357 s on 8 vCPUs (AMD EPYC).", "searches for saddles and their ends with a learned potential, and not DFT (101 atoms): 101 s on one shared H100.", "single points on a second search's paths with the learned potential PET-MAD and D3(BJ) (101 atoms): 117 s on 4 vCPUs (Intel Xeon).", "r²SCAN+rVV10 search for saddles and their ends in the DFT code, with the learned potential PET-MAD choosing the steps (101 atoms): 1,109 s on 16 vCPUs (AMD EPYC).", "first guesses at the step's saddles with the learned potential PET-MAD and D3(BJ) (101 atoms): 356 s on 16 vCPUs (AMD EPYC).", "relaxations with a learned potential, and not DFT (96 atoms): 28 s on one shared H100.", "checks of the proposed structures with the learned potential PET-MAD and D3(BJ) (101 atoms): 45 s on 8 vCPUs (AMD EPYC).", "rev-vdW-DF2 single point, with a search for lower electronic states, 2 runs (96 to 99 atoms): 56 to 59 s each on 16 vCPUs (AMD EPYC 9755).", "RPBE single point, with a search for lower electronic states, 2 runs (96 to 99 atoms): 29 to 42 s each on 16 vCPUs (Intel Xeon, Intel Xeon 6975P-C).", "HSE06-D3(BJ) single point, with a search for lower electronic states, 2 runs (96 to 99 atoms): 166 to 268 s each on 16 vCPUs (AMD EPYC, AMD EPYC 9755).", "ωB97M-V single point, with a search for lower electronic states, 2 runs (96 to 99 atoms): 315 to 899 s each on 16 vCPUs (AMD EPYC, AMD EPYC 9755).", "rev-vdW-DF2 single point of a molecule in the DFT code, with a search for lower electronic states, 2 runs (2 to 5 atoms): 14 to 22 s each on 8 vCPUs (AMD EPYC, AMD EPYC 9755).", "RPBE single point of a molecule in the DFT code, with a search for lower electronic states, 2 runs (2 to 5 atoms): 6 to 16 s each on 8 vCPUs (AMD EPYC, AMD EPYC 9755).", "HSE06-D3(BJ) single point of a molecule in the DFT code, with a search for lower electronic states, 2 runs (2 to 5 atoms): 15 to 33 s each on 8 vCPUs (AMD EPYC, AMD EPYC 9755).", "ωB97M-V single point of a molecule in the DFT code, with a search for lower electronic states, 2 runs (2 to 5 atoms): 20 to 46 s each on 8 vCPUs (AMD EPYC).", "rev-vdW-DF2 single points on 4 structures in the DFT code, with a search for lower electronic states (101 atoms): 237 s on 16 vCPUs (AMD EPYC 9755).", "RPBE single points on 4 structures in the DFT code, with a search for lower electronic states (101 atoms): 309 s on 16 vCPUs (AMD EPYC 9755).", "HSE06-D3(BJ) single points on 4 structures in the DFT code, with a search for lower electronic states (101 atoms): 50 s on one H100.", "ωB97M-V single points on 4 structures in the DFT code, with a search for lower electronic states (101 atoms): 118 s on one H100.", "r²SCAN+rVV10 force constants by finite differences in the DFT code, 5 runs (96 to 101 atoms): 357 to 842 s each on 16 vCPUs (AMD EPYC, AMD EPYC 9755, Intel Xeon, Intel Xeon 6975P-C).", "r²SCAN+rVV10 force constants by finite differences in the DFT code, 2 runs (2 to 5 atoms): 26 to 173 s each on 8 vCPUs (AMD EPYC, AMD EPYC 9755).", "single points of a molecule or a capped cluster in HSE06-D3(BJ), ωB97M-V, r²SCAN+rVV10, in a triple-zeta basis, in the DFT code, 8 runs (2 to 11 atoms): 4 to 22 s each on 8 vCPUs (AMD EPYC, AMD EPYC 9755, Intel Xeon).", "CCSD(T) of a molecule or a capped cluster in a triple-zeta basis, with MP2 in a quadruple-zeta one, in the DFT code, 4 runs (9 to 11 atoms): 33 to 45 s each on 16 vCPUs (AMD EPYC, AMD EPYC 9755, Intel Xeon).", "CCSD(T) of a molecule or a capped cluster in a triple-zeta basis, with MP2 in a quadruple-zeta one, in the DFT code, 4 runs (2 to 6 atoms): 7 to 13 s each on 8 vCPUs (AMD EPYC, AMD EPYC 9755)."]}